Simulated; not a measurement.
{"material": "amorphous SiO₂/largely crystalline HfO₂ with an oxide layer of 75% Sr and 25% Eu", "family": "dipole layers between amorphous silica and largely crystalline hafnia", "design": {"dopant": "Eu", "codopant": "Sr", "share": 75}, "added_cations_1e14_per_cm2": {"Eu": 1.81, "Sr": 5.44}, "method": "Learned potentials made this structure. NEP89 quenched the two films, and PET-MAD relaxed them, and then, with every mass set to 25 u, melted the middle of the stack at 5000 K, held it at 3200 K for 4.5 ps, cooled it to 1400 K in 9 ps and then to 100 K, and relaxed it. r²SCAN in VASP at 420 eV (PAW, Γ point, dipole correction) then relaxed it for up to 12 steps, towards 0.12 eV/Å. Atoms tagged 0 stayed where the potentials put them, and those tagged 2 moved as one body. A threshold shift is the vacuum step of a blank, which is the same stack with a layer of HfO₂, less this stack's. The learned potential is poor for open 4f shells, so it melted Y in place of Eu, and only the DFT relaxation tells the two apart. There Eu is trivalent, with its 4f electrons held in the core, so their levels are left out of the gap. Our DFT code has no PAW file of Eu, Gd or Yb with 4f in the core, so VASP calculated these cells. The undoped ones are our DFT code's.", "check_against_measurements": "This method missed its check: for six elements, differences between mean shifts were 0.32 V off, where 0.25 was allowed and predicting no change gives 0.44. That supports a large change's direction, and not its size. The other quantities are unchecked. No measured shift was compared for Eu. Measured with Sr alone, in other stacks: the most negative of five caps of unknown dose (Kirsch et al., Applied Physics Letters, 2008), whose shifts were 0.25 to 0.6 V in size (Sivasubramani et al., VLSI Symposium 2007).", "limits": "There is no silicon channel, gate metal or fixed charge, and the layer was put at the interface by hand. The potentials have no explicit long-range electrostatics. PET-MAD's energies favour large dipoles more than r²SCAN's do, so it probably exaggerates differences between layers. The slab's free faces can set its gap. The melt's height is fixed by an assumed volume for each oxide, which the added thickness mostly repeats.", "note": "This is one small glass. Its step scatters from glass to glass by 0.6 to 1.2 V, depending on the layer, so only the mean of many is a prediction. A state's shares are of its weight inside VASP's PAW spheres, and another division would give other shares.", "zero_of_the_shifts": "The blank only adds HfO₂ to HfO₂, which should shift nothing, yet its vacuum step lies 0.26 ± 0.05 V from that of the stack with no layer, for an unknown cause. So the zero of these shifts is unsure by about that much, and those from the blank were mostly more negative than the measured ones.", "threshold_shift_of_all_cells_V": {"mean": -1.008, "standard_error": 0.083, "cells": 128, "mean_from_the_stack_with_no_layer": -0.743}, "r2SCAN": {"vacuum_step_hafnia_less_silica_eV": 0.931, "slab_gap_eV": 3.241, "highest_filled_state_shares": {"Si": 0.0, "O": 0.91, "Hf": 0.07, "Sr": 0.0, "Eu": 0.02}, "lowest_empty_state_shares": {"Si": 0.32, "O": 0.58, "Hf": 0.0, "Sr": 0.06, "Eu": 0.03}, "threshold_shift_V": -2.784, "largest_force_left_eV_per_angstrom": 0.401, "dopants": {"Eu": {"effective_coordination_number": 4.81, "oxygen_bond_angstrom": 2.247, "share_of_its_oxygens_on_Si": 0.44, "share_of_its_oxygens_on_Hf": 0.67}, "Sr": {"effective_coordination_number": 4.98, "oxygen_bond_angstrom": 2.493, "share_of_its_oxygens_on_Si": 0.76, "share_of_its_oxygens_on_Hf": 0.32}}, "Si_O_Si_bridges": 40, "oxygens_on_one_Si": 16, "O_O_bonds": 0}, "structure_from_the_learned_potentials": {"cell_angstrom": [10.5, 10.5, 29.0], "elements": "Si Si Si O O O O O Si O O O O O O O O O Si O Si O O O Si O O O O O Si O Si O O Si Si O Si Si Si O O O Si O O O Si O O Si O Si Si O O O O O O O O Si O O O Si Si O Si Si Hf O O Hf Hf O Hf O O O O O O Hf O Hf O Hf Hf O O Hf Hf O O O O Hf O O Hf O O O O Hf Hf Hf O Hf O O O O O Hf O O O O O Hf O Hf Hf O Hf O O O Hf O Hf O O O O O Hf O O O O O O Sr Sr Sr O Sr O Sr Eu Eu O O O O Sr", "tags": "10100011001001011011010010101011010110001111011001101101000110010101100012212221222112122222121212221112112111221111212111212122111122222121112111111111111111111", "positions_angstrom": [[7.639, 10.003, 11.967], [5.356, 6.507, 5.811], [6.81, 1.976, 10.127], [4.18, 5.397, 5.65], [1.628, 4.806, 5.579], [1.114, 8.47, 7.745], [7.176, 0.542, 10.722], [4.817, 7.448, 12.29], [8.049, 5.33, 6.023], [6.78, 2.412, 8.476], [0.566, 1.144, 10.737], [6.089, 2.103, 5.959], [2.906, 4.525, 7.874], [5.19, 2.274, 10.312], [0.042, 10.028, 5.946], [9.705, 3.238, 16.598], [2.28, 4.356, 12.399], [6.75, 5.894, 5.218], [2.964, 5.532, 9.194], [1.151, 6.804, 12.586], [1.043, 8.726, 6.153], [5.484, 7.884, 9.735], [2.514, 9.02, 5.594], [9.442, 9.755, 8.279], [0.898, 1.951, 9.325], [4.476, 9.098, 7.497], [8.14, 2.2, 14.707], [7.927, 3.803, 6.531], [3.676, 0.055, 10.242], [8.487, 1.21, 6.728], [9.338, 3.919, 10.502], [2.493, 2.232, 9.384], [0.017, 8.71, 8.903], [10.181, 4.66, 11.652], [3.513, 2.834, 5.937], [3.949, 1.394, 9.473], [9.664, 2.457, 15.189], [0.571, 7.324, 5.492], [4.574, 1.642, 6.31], [4.758, 7.742, 8.331], [6.067, 7.412, 11.28], [7.95, 3.028, 10.754], [9.285, 10.002, 11.866], [7.215, 8.523, 11.505], [0.358, 5.767, 5.932], [10.435, 3.216, 9.545], [0.748, 9.157, 10.248], [5.62, 6.753, 7.394], [9.351, 6.058, 8.457], [1.648, 5.752, 10.157], [8.717, 5.002, 9.455], [4.083, 9.208, 5.916], [4.176, 5.084, 10.094], [1.209, 0.569, 16.311], [9.804, 0.37, 7.15], [9.673, 7.392, 9.265], [4.896, 7.964, 5.192], [0.142, 5.61, 7.552], [4.504, 1.344, 7.915], [6.831, 3.564, 16.603], [6.652, 5.931, 11.185], [0.369, 1.413, 7.855], [4.37, 0.25, 5.493], [1.212, 5.396, 11.776], [9.456, 5.36, 5.196], [0.796, 0.621, 17.934], [3.315, 7.041, 8.498], [0.302, 10.19, 11.444], [6.613, 2.696, 15.25], [8.207, 6.273, 7.343], [3.06, 4.377, 6.251], [7.349, 2.369, 6.94], [6.254, 7.829, 17.935], [9.86, 5.203, 23.752], [6.364, 8.009, 23.807], [8.044, 10.243, 19.588], [1.114, 9.161, 23.376], [9.862, 10.452, 23.753], [8.111, 3.91, 23.381], [9.4, 8.771, 15.537], [1.112, 7.691, 21.986], [1.111, 5.166, 21.794], [2.861, 5.203, 23.747], [2.371, 1.716, 16.253], [6.17, 8.66, 16.16], [2.862, 1.327, 22.278], [0.986, 8.46, 18.164], [8.114, 9.16, 23.381], [6.359, 2.76, 23.808], [6.361, 1.324, 22.283], [1.112, 3.911, 23.376], [8.11, 2.439, 21.994], [1.184, 3.279, 18.299], [2.863, 6.577, 22.278], [8.136, 5.38, 19.659], [4.621, 10.416, 21.795], [6.316, 9.063, 19.563], [2.863, 8.013, 23.803], [4.618, 5.167, 21.796], [4.613, 3.91, 23.378], [2.951, 3.833, 19.98], [2.907, 6.326, 20.207], [0.884, 9.932, 19.719], [8.113, 7.69, 21.992], [8.1, 6.583, 17.969], [6.298, 1.077, 20.094], [8.111, 5.163, 21.797], [2.806, 7.509, 18.601], [9.729, 7.792, 17.315], [2.948, 2.353, 18.544], [4.615, 7.691, 21.989], [9.86, 1.324, 22.28], [8.173, 9.192, 17.769], [9.573, 3.885, 19.524], [2.744, 9.018, 20.003], [4.472, 3.541, 18.053], [8.111, 10.414, 21.798], [6.216, 2.36, 18.106], [6.362, 5.201, 23.755], [9.915, 1.092, 20.11], [6.365, 6.343, 20.161], [1.611, 5.889, 18.076], [1.111, 10.416, 21.794], [9.858, 2.301, 18.425], [9.865, 8.012, 23.804], [4.535, 10.169, 19.682], [4.616, 9.161, 23.378], [1.11, 2.44, 21.986], [1.116, 4.887, 19.692], [4.271, 8.867, 18.018], [10.274, 0.929, 15.537], [9.956, 6.256, 20.154], [6.364, 6.574, 22.281], [4.613, 2.441, 21.988], [9.862, 6.575, 22.279], [6.363, 10.451, 23.756], [2.864, 10.453, 23.746], [6.607, 3.917, 19.399], [2.86, 2.763, 23.802], [5.685, 3.282, 14.108], [4.732, 4.974, 19.595], [2.822, 1.062, 20.093], [9.863, 2.762, 23.805], [9.654, 9.062, 19.916], [7.201, 10.315, 13.446], [0.294, 6.752, 15.895], [1.778, 9.705, 15.646], [4.819, 4.855, 12.528], [6.265, 4.925, 9.128], [2.998, 8.47, 11.193], [4.647, 6.396, 18.142], [4.267, 10.203, 15.989], [4.549, 0.997, 18.142], [1.851, 2.086, 12.986], [0.585, 8.223, 14.356], [7.72, 10.143, 15.607], [0.198, 3.137, 14.194], [1.298, 9.962, 12.669], [8.077, 1.323, 18.139], [6.108, 1.277, 15.981], [1.236, 4.587, 16.068]]}, "structure_after_r2SCAN": {"cell_angstrom": [10.5, 10.5, 29.0], "elements": "Si Si Si O O O O O Si O O O O O O O O O Si O Si O O O Si O O O O O Si O Si O O Si Si O Si Si Si O O O Si O O O Si O O Si O Si Si O O O O O O O O Si O O O Si Si O Si Si Hf O O Hf Hf O Hf O O O O O O Hf O Hf O Hf Hf O O Hf Hf O O O O Hf O O Hf O O O O Hf Hf Hf O Hf O O O O O Hf O O O O O Hf O Hf Hf O Hf O O O Hf O Hf O O O O O Hf O O O O O O Sr Sr Sr O Sr O Sr Eu Eu O O O O Sr", "tags": "10100011001001011011010010101011010110001111011001101101000110010101100012212221222112122222121212221112112111221111212111212122111122222121112111111111111111111", "positions_angstrom": [[7.71, 9.914, 11.696], [5.356, 6.507, 5.811], [6.832, 1.946, 10.092], [4.18, 5.397, 5.65], [1.628, 4.806, 5.579], [1.114, 8.47, 7.745], [7.372, 0.483, 10.462], [4.937, 7.674, 12.268], [8.049, 5.33, 6.023], [6.78, 2.412, 8.476], [0.401, 1.163, 10.603], [6.089, 2.103, 5.959], [2.906, 4.525, 7.874], [5.217, 2.186, 10.3], [0.042, 10.028, 5.946], [8.9, 3.044, 15.688], [2.015, 4.585, 12.497], [6.75, 5.894, 5.218], [2.917, 5.551, 9.187], [1.008, 7.033, 12.35], [1.043, 8.726, 6.153], [5.513, 7.822, 9.71], [2.514, 9.02, 5.594], [9.442, 9.755, 8.279], [0.88, 2.009, 9.305], [4.476, 9.098, 7.497], [7.304, 2.192, 13.829], [7.927, 3.803, 6.531], [3.697, -0.004, 10.161], [8.487, 1.21, 6.728], [9.292, 3.947, 10.52], [2.492, 2.214, 9.415], [0.017, 8.71, 8.903], [10.017, 4.918, 11.573], [3.513, 2.834, 5.937], [3.955, 1.371, 9.47], [8.881, 2.283, 14.253], [0.571, 7.324, 5.492], [4.574, 1.642, 6.31], [4.758, 7.742, 8.331], [6.143, 7.429, 11.244], [7.909, 3.042, 10.731], [9.374, 9.902, 11.916], [7.458, 8.396, 11.203], [0.358, 5.767, 5.932], [10.471, 3.308, 9.59], [0.776, 9.186, 10.215], [5.62, 6.753, 7.394], [9.351, 6.058, 8.457], [1.56, 5.769, 10.073], [8.671, 4.975, 9.398], [4.083, 9.208, 5.916], [4.07, 5.116, 10.175], [0.351, 0.494, 15.559], [9.804, 0.37, 7.15], [9.682, 7.386, 9.266], [4.896, 7.964, 5.192], [0.142, 5.61, 7.552], [4.504, 1.344, 7.915], [5.972, 3.399, 15.818], [6.575, 5.892, 11.275], [0.369, 1.413, 7.855], [4.37, 0.25, 5.493], [1.051, 5.57, 11.679], [9.456, 5.36, 5.196], [-0.069, 0.632, 17.157], [3.315, 7.041, 8.498], [0.366, 10.266, 11.391], [5.787, 2.479, 14.495], [8.207, 6.273, 7.343], [3.06, 4.377, 6.251], [7.349, 2.369, 6.94], [5.357, 7.694, 17.346], [8.909, 5.209, 22.907], [5.412, 8.016, 22.962], [7.137, 10.158, 18.863], [0.162, 9.167, 22.532], [8.911, 10.459, 22.908], [7.159, 3.916, 22.536], [8.705, 8.755, 15.275], [0.161, 7.697, 21.141], [0.159, 5.172, 20.949], [1.909, 5.209, 22.903], [1.49, 1.673, 15.405], [5.324, 8.481, 15.531], [1.911, 1.333, 21.433], [0.059, 8.391, 17.501], [7.162, 9.166, 22.536], [5.407, 2.766, 22.963], [5.41, 1.33, 21.438], [0.16, 3.917, 22.531], [7.158, 2.445, 21.15], [0.241, 3.239, 17.489], [1.911, 6.583, 21.433], [7.165, 5.248, 18.847], [3.669, 10.422, 20.95], [5.346, 9.049, 18.905], [1.911, 8.019, 22.958], [3.666, 5.173, 20.951], [3.661, 3.917, 22.533], [2.006, 3.792, 19.13], [1.932, 6.269, 19.382], [-0.017, 9.919, 18.944], [7.161, 7.696, 21.147], [7.09, 6.329, 17.146], [5.379, 1.087, 19.233], [7.16, 5.17, 20.953], [1.875, 7.476, 17.83], [8.862, 7.484, 16.786], [1.997, 2.3, 17.739], [3.663, 7.697, 21.145], [8.908, 1.331, 21.436], [7.22, 8.84, 17.294], [8.609, 3.821, 18.639], [1.838, 8.988, 19.222], [3.558, 3.439, 17.242], [7.16, 10.42, 20.953], [5.264, 2.246, 17.34], [5.41, 5.207, 22.91], [8.974, 1.09, 19.272], [5.411, 6.321, 19.293], [0.632, 5.873, 17.255], [0.159, 10.422, 20.949], [8.924, 2.232, 17.572], [8.914, 8.018, 22.959], [3.588, 10.119, 18.884], [3.664, 9.167, 22.534], [0.158, 2.446, 21.142], [0.168, 4.845, 18.859], [3.392, 8.759, 17.296], [9.458, 0.762, 14.694], [8.995, 6.235, 19.213], [5.412, 6.58, 21.437], [3.661, 2.447, 21.144], [8.91, 6.582, 21.435], [5.411, 10.457, 22.912], [1.912, 10.459, 22.902], [5.638, 3.842, 18.592], [1.908, 2.769, 22.957], [4.689, 2.953, 13.421], [3.775, 4.895, 18.776], [1.872, 1.033, 19.276], [8.911, 2.768, 22.96], [8.782, 9.077, 19.282], [6.926, 10.176, 13.023], [-0.776, 6.549, 15.185], [0.982, 9.572, 15.139], [4.546, 5.162, 12.64], [6.197, 4.89, 9.238], [3.004, 8.546, 11.245], [3.666, 6.282, 17.334], [3.425, 9.985, 15.242], [3.587, 0.913, 17.316], [1.966, 2.225, 12.976], [-0.275, 8.202, 13.874], [6.939, 10.002, 15.238], [-0.519, 2.87, 13.261], [1.484, 10.17, 12.512], [7.188, 1.107, 17.259], [5.244, 1.102, 15.226], [0.329, 4.514, 15.231]]}, "run_times": ["melt and quench of 2 cells with the learned potential PET-MAD, 64 runs (161 atoms): 1,931 to 5,747 s each on 4 vCPUs (AMD EPYC, Intel Xeon).", "r²SCAN relaxation in VASP, 128 runs (161 atoms): 1,063 to 5,224 s each on 16 vCPUs (AMD EPYC, Intel Xeon).", "HSE06 single point in VASP, 4 runs (161 atoms): 1,303 to 2,457 s each on 16 vCPUs (AMD EPYC, Intel Xeon)."]}